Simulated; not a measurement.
{"formula": "BaZnSn2", "space_group": "Cmcm", "property": "plasma frequency and Fermi velocity", "method": {"name": "r²SCAN", "program": "The DFT code and BoltzTraP2 26.3.1", "known_error": "In our tests on 28 metals, its plasma frequencies missed the measured ones by 13% in the median and were mostly too high, most of all in the magnets Fe and FeSn, at 1.7 and 2.6 times the measured."}, "notes": ["BoltzTraP2 interpolated the bands from 2772 irreducible k-points. The sums over the Fermi surface are at 300 K, without spin–orbit coupling. The plasma frequency is Drude's, unscreened. All electrons are taken to have one mean free path λ, which isn't calculated. Correlations that make electrons heavier are left out."], "values": {"plasma_frequency_eV": 3.88, "rms_fermi_velocity_1e5_m_per_s": 7.7, "resistivity_times_mean_free_path_1e-16_ohm_m2": 28.0, "lowest_plasma_frequency_eV": 2.1, "highest_plasma_frequency_eV": 4.55, "resistivity_times_mean_free_path_along_best_axis_1e-16_ohm_m2": 21.4, "resistivity_times_mean_free_path_along_worst_axis_1e-16_ohm_m2": 68.5}, "structure": {"cell": {"a": 5.058, "b": 19.381, "c": 4.759}, "sites": [["Ba", "4c", 0, 0.1061, 0.25], ["Zn", "4c", 0, 0.3213, 0.25], ["Sn", "4c", 0, 0.4587, 0.25], ["Sn", "4c", 0, 0.751, 0.25]], "relaxed_in": "r²SCAN", "starting_structure": "a calculated one from the Alexandria database"}, "ground_state": {"method": "r²SCAN", "program": "dft", "energy_above_hull_meV_per_atom": 15, "magnetic_order": "none"}, "notes_on_the_results": {"notes": ["The plasma frequency is 4.55 eV along a, 4.48 along c and 2.10 along b, with a root mean square of 3.88. On their own k-mesh, these sums have 0.28 states per eV and atom at the Fermi level.", "The resistivity times λ is 21.4 × 10⁻¹⁶ Ω m² along c, 21.8 along a and 68.5 along b, with a harmonic mean of 28.0."]}, "run_times": {"this_property": ["r²SCAN single point with band energies (8 atoms, 196 k-points, bands at 65 k-points): 25 s on 4 vCPUs (AMD EPYC).", "r²SCAN single point with band energies, 8 runs (8 atoms, 196 k-points): from 13 s (bands at 172 k-points) to 91 s (bands at 2,772 k-points) on 16 vCPUs (AMD EPYC), summing to 4.3 min.", "BoltzTraP2, band interpolation and Boltzmann transport, 5 runs (8 atoms, 6 bands): from 5 s (65 irreducible k-points) to 43 s (2,772 irreducible k-points) on 4 vCPUs (Intel Xeon), summing to 70 s.", "Together these used 76 vCPU-minutes."]}}